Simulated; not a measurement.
{"compound": "Ca(C11H14F6NO3)2", "formula": "C22H28CaF12N2O6", "g_per_mol": 684.5, "ligands_with_charges_guessed_from_their_bond_lengths": {"C11H14F6NO3": "CCOCCOCCN=C(C=C([O-])C(F)(F)F)C(F)(F)F, bound by 1 N and 3 O in the start"}, "crystal": "This packing is hypothetical. The start is the measured structure of Ba(C11H14F6NO3)2 (at 203 K, Deborah A. Neumayer et al., 1998, doi:10.1021/ic980208+; COD 4327690), with its Ba replaced by Ca. A real crystal of the compound, if there is one, may pack or join in another way, which would probably make it less volatile. As it's used here, it's in P2_1 and is made of molecules, with 4 C22H28CaF12N2O6 in a primitive cell.", "method": "Plane-wave PAW DFT in VASP 6.6.1, at 520 eV, without spin–orbit coupling. rev-vdW-DF2 relaxed the crystal, with its cell and in its starting symmetry unless a mode at Γ proved clearly unstable, and the free molecule. r²SCAN-D4, r²SCAN+rVV10 and, in all but the dearest crystals, PBE0-D4 are single points on those structures. The compound is taken to stay this crystal and to evaporate whole: melting, other crystal forms, the loss of a ligand and decomposition weren't calculated, so a value doesn't show that it can be sublimed. Each molecule is in a cube that keeps it over 9 Å from its images, with a dipole correction. The crystal's k-mesh is 2×2×1 for its energies, in a primitive cell of 11.7×14.2×16.9 Å, and repeats over at least 10.5 Å for its relaxation. PBE0's exact exchange is cut off at 7 Å in both phases. No larger or smaller molecule was tried in the vapour. Its vibrations weren't calculated, so it has no vapour pressure, and the crystal's stability is untested.", "known_errors": ["In a check against measurements, rev-vdW-DF2 met our marks for enthalpies and temperatures, but missed our mark for changes between like compounds. They're mostly halides, carbonyls, cyclopentadienyls and β-diketonates, with no amide or alkoxide. Some vibrations, single points and gases' shapes were redone after its first scores.", "On 69 measured crystals the enthalpy's mean error was 13% in rev-vdW-DF2, 13% in r²SCAN-D4, 19% in r²SCAN+rVV10 and 11% in PBE0-D4, with biases of +8%, +3%, +17% and +3%. Part of that is the measurements', as two of one compound differ by 13% on average, in the 39 that have several. In rev-vdW-DF2 the change between 92 like pairs was off by 14 kJ/mol (81% of its mean size), with the right sign in 40 of the 53 changes of 10 kJ/mol or more.", "On 29, the kelvins at which a measured pressure is reached were off by 8%, 12%, 8% and 12%, in that order of methods, and the pressures by a mean 1.0, 1.6, 1.0 and 1.7 powers of ten. For the 16 metal-organics, hypothetical packings included, log10 of the calculated pressure over the measured one averaged +1.2, +1.9, +0.1 and +2.4, and 9 M(acac)3's entropies of sublimation were 12 to 20% too high, which r²SCAN+rVV10's high enthalpies offset.", "Hypothetical packings were off by 24% in 25 enthalpies and 15% in 6 temperatures, in rev-vdW-DF2. The worst temperature, ZrBr4's, was off by -44%.", "A second DFT program, our DFT code, repeated 44 early crystals' static energies on the same structures. It differed by a mean 1.5% in r²SCAN+rVV10, but was always lower in rev-vdW-DF2: by 4 to 7% for compounds with carbon, and by up to 18% for halides.", "In small crystals, 680 eV (six tested) or finer grids (five) moved the static energies by 0.6% at most. Another 3 Å on the least vacuum and the mesh's least repeat (eleven) moved them by up to 0.3%, or 2% in SbI3. A larger cell for the vibrations moved six crystals' entropies by up to 1.6%, and their lowest optical modes by up to 7%, but in 39 whose first cell had forces of over 0.04 eV/Å it moved the entropy by up to 6%, and in 17 of those a low mode by 10 to 58%. ", "For a random 30 early molecules of over 35 atoms, a longer search of the gas's shapes, from another seed, gained at most 0.6 kJ/mol (0.3% of the static energy). "], "spin": {"net_unpaired_electrons": "0", "about": "No other spin of the crystal's own molecule was calculated."}, "sublimation": [{"change": "Ca(C11H14F6NO3)2, crystal → Ca(C11H14F6NO3)2, gas", "static_energy_kJ_per_mol": {"rev-vdW-DF2": 138.3, "r²SCAN-D4": 126.8, "r²SCAN+rVV10": 159.9, "PBE0-D4": 109.2, "range": "50.7 kJ/mol, 38% of their mean size"}, "enthalpy_at_298_K_kJ_per_mol_guessed_as_2RT_less": {"rev-vdW-DF2": 133.4, "r²SCAN-D4": 121.8, "r²SCAN+rVV10": 154.9, "PBE0-D4": 104.3, "range": "50.6 kJ/mol, 39% of their mean size"}}], "parts_of_the_first_static_energy_kJ_per_mol": {"parting_the_rigid_molecules_in_rev-vdW-DF2": 189.3, "their_relaxing_in_the_gas_in_rev-vdW-DF2": -51.0, "the_D4_term_of_r²SCAN-D4": 94.7, "the_D4_term_of_PBE0-D4": 148.8}, "in_rev-vdW-DF2": {"mean_bonds_Å": {"relaxed_crystal": {"Ca–O": 2.52, "Ca–N": 2.77}, "gas": {"Ca–O": 2.45, "Ca–N": 2.655}}, "crystal": {"density_g_per_cm3": 1.617, "short_contacts_between_molecules_Å": {"C···H": 2.55, "F···H": 2.26, "H···H": 2.05, "Ca···C": 4.06}, "space_group": "P2_1", "hall_symbol": "P 2yb", "cell_Å_and_degrees": [11.733, 14.165, 16.919, 90.0, 91.239, 90.0], "fractional_sites": "Ca 0.9215 0.5630 0.5730; Ca 0.4108 0.5216 0.9367; F 0.3768 0.4906 0.4661; F 0.3048 0.4010 0.5586; F 0.3378 0.5511 0.5818; F 0.7017 0.2803 0.4926; F 0.6388 0.2255 0.6048; F 0.5752 0.3609 0.5586; F 0.1571 0.5364 0.2600; F 0.9970 0.6142 0.2591; F 0.9969 0.4583 0.2551; F 0.8425 0.2519 0.8255; F 0.0187 0.2992 0.8211; F 0.8896 0.3897 0.8751; F 0.3612 0.8689 0.7512; F 0.5241 0.8096 0.7942; F 0.4240 0.7356 0.7022; F 0.3845 0.5052 0.2320; F 0.3618 0.6562 0.2059; F 0.5191 0.6064 0.2647; F 0.0442 0.8324 0.8790; F 0.9716 0.6924 0.8970; F 0.0433 0.7726 0.9979; F 0.8593 0.4952 0.0254; F 0.8463 0.6482 0.0479; F 0.8307 0.5464 0.1444; O 0.1042 0.5094 0.5533; O 0.8027 0.4328 0.5713; O 0.7486 0.6847 0.6316; O 0.0080 0.7296 0.5458; O 0.7487 0.5975 0.4825; O 0.0524 0.6272 0.6830; O 0.4099 0.6526 0.8539; O 0.4162 0.5680 0.0678; O 0.4590 0.3539 0.9943; O 0.3526 0.4127 0.8140; O 0.2459 0.4418 0.0077; O 0.5596 0.5002 0.8299; N 0.9481 0.5333 0.4162; N 0.9370 0.4564 0.7147; N 0.2014 0.6213 0.9378; N 0.6292 0.5605 0.9781; C 0.1559 0.5245 0.4174; C 0.8014 0.3309 0.6844; C 0.1755 0.5110 0.4976; C 0.7672 0.3617 0.6101; C 0.0458 0.5318 0.3803; C 0.8844 0.3783 0.7329; C 0.2991 0.4893 0.5248; C 0.6714 0.3059 0.5673; C 0.0498 0.5355 0.2890; C 0.9081 0.3293 0.8132; C 0.8308 0.7555 0.7507; C 0.9276 0.7709 0.4156; C 0.8417 0.5377 0.3689; C 0.0157 0.5006 0.7718; C 0.7649 0.7725 0.6745; C 0.9632 0.8056 0.4965; C 0.7385 0.5284 0.4202; C 0.1073 0.5550 0.7302; C 0.6569 0.6964 0.5743; C 0.0698 0.7708 0.6116; C 0.6450 0.6087 0.5251; C 0.1337 0.6949 0.6553; C 0.2502 0.7580 0.8586; C 0.6073 0.5630 0.1210; C 0.3553 0.7270 0.8339; C 0.4898 0.5703 0.1241; C 0.1771 0.7039 0.9076; C 0.6711 0.5598 0.0504; C 0.4151 0.7865 0.7709; C 0.4397 0.5846 0.2069; C 0.0599 0.7506 0.9204; C 0.8012 0.5617 0.0671; C 0.6525 0.3254 0.9469; C 0.2451 0.2770 0.7562; C 0.1148 0.5688 0.9804; C 0.7079 0.5634 0.9118; C 0.5406 0.2828 0.9698; C 0.2951 0.3240 0.8296; C 0.1680 0.5072 0.0437; C 0.6445 0.5731 0.8334; C 0.3639 0.3057 0.0285; C 0.4378 0.4014 0.7545; C 0.2857 0.3751 0.0661; C 0.5090 0.4894 0.7525; H 0.2296 0.5249 0.3795; H 0.7625 0.2672 0.7072; H 0.8538 0.8237 0.7777; H 0.9099 0.7161 0.7407; H 0.7795 0.7157 0.7929; H 0.9070 0.8335 0.3796; H 0.8518 0.7256 0.4176; H 0.9978 0.7328 0.3876; H 0.8364 0.6055 0.3370; H 0.8363 0.4814 0.3237; H 0.0594 0.4508 0.8124; H 0.9671 0.5504 0.8084; H 0.6803 0.8029 0.6866; H 0.8095 0.8231 0.6360; H 0.0309 0.8591 0.4918; H 0.8911 0.8385 0.5271; H 0.6606 0.5429 0.3842; H 0.7319 0.4575 0.4466; H 0.1653 0.5883 0.7743; H 0.1575 0.5089 0.6914; H 0.6750 0.7576 0.5358; H 0.5764 0.7102 0.6051; H 0.0101 0.8079 0.6508; H 0.1313 0.8231 0.5895; H 0.6299 0.5454 0.5617; H 0.5722 0.6173 0.4830; H 0.1954 0.6599 0.6168; H 0.1801 0.7261 0.7066; H 0.2194 0.8256 0.8366; H 0.6546 0.5638 0.1769; H 0.7114 0.2673 0.9342; H 0.6894 0.3675 0.9957; H 0.6436 0.3696 0.8938; H 0.1924 0.2169 0.7742; H 0.3114 0.2500 0.7170; H 0.1902 0.3263 0.7227; H 0.0677 0.5231 0.9379; H 0.0513 0.6133 0.0097; H 0.7582 0.4981 0.9100; H 0.7694 0.6224 0.9173; H 0.5018 0.2425 0.9202; H 0.5529 0.2333 0.0195; H 0.3569 0.2759 0.8591; H 0.2283 0.3421 0.8717; H 0.1003 0.4667 0.0730; H 0.2153 0.5496 0.0882; H 0.6023 0.6423 0.8262; H 0.7046 0.5630 0.7845; H 0.3959 0.2561 0.0742; H 0.3182 0.2641 0.9825; H 0.3974 0.3898 0.6958; H 0.4921 0.3396 0.7696; H 0.2119 0.3365 0.0899; H 0.3292 0.4132 0.1150; H 0.5765 0.4808 0.7084; H 0.4572 0.5523 0.7373"}, "gas": {"Ca(C11H14F6NO3)2": {"search": "The learned potential OrbMol-v2 relaxed 40 shaken starts, with any groups turned, and no other isomer tried. DFT relaxed the shape that it has in the crystal's start, and the potential's lowest. The second ended lower, by 30.1 kJ/mol.", "ligand_atoms_at_bonding_distance": "Ca has 2 N and 6 O", "dipole_D": 11.97, "structure_Å": "Ca -0.044 0.414 -0.660; F 4.435 0.094 2.932; F 2.439 0.736 3.583; F 3.596 1.990 2.201; F -2.128 -3.683 1.112; F -4.135 -2.937 1.597; F -3.483 -3.059 -0.499; F 4.879 -3.014 -0.132; F 4.035 -2.907 -2.141; F 3.103 -4.193 -0.609; F -4.682 1.144 3.112; F -2.892 2.193 3.796; F -4.039 2.951 2.071; O 1.517 0.564 0.969; O -1.449 -1.206 0.055; O -1.835 1.346 -2.205; O 1.535 1.501 -2.331; O -0.563 -1.001 -2.712; O 0.362 2.905 -0.321; N 1.671 -1.573 -1.063; N -1.667 1.541 1.113; C 3.250 -1.078 0.729; C -3.097 -0.378 1.590; C 2.609 0.005 1.307; C -2.469 -1.331 0.805; C 2.773 -1.809 -0.398; C -2.686 0.982 1.716; C 3.282 0.686 2.512; C -3.064 -2.750 0.776; C 3.701 -2.975 -0.810; C -3.578 1.806 2.673; C -3.760 2.801 -1.740; C 3.404 0.564 -3.620; C 1.307 -2.410 -2.208; C -1.364 2.956 1.337; C -2.329 2.705 -2.242; C 1.941 0.970 -3.614; C -0.184 -2.371 -2.460; C 0.091 3.254 1.053; C -2.210 0.580 -3.356; C 1.844 2.891 -2.174; C -1.947 -0.874 -3.063; C 1.697 3.247 -0.717; H 4.185 -1.399 1.178; H -3.963 -0.696 2.159; H -3.833 2.412 -0.715; H -4.460 2.239 -2.376; H -4.086 3.853 -1.738; H 4.073 1.422 -3.455; H 3.666 0.122 -4.594; H 3.598 -0.183 -2.836; H 1.829 -2.046 -3.113; H 1.581 -3.471 -2.090; H -1.563 3.297 2.367; H -1.991 3.579 0.671; H -2.233 3.089 -3.275; H -1.642 3.278 -1.604; H 1.725 1.725 -4.394; H 1.285 0.107 -3.789; H -0.427 -2.982 -3.350; H -0.749 -2.745 -1.589; H 0.284 4.334 1.195; H 0.756 2.669 1.709; H -1.620 0.921 -4.230; H -3.283 0.711 -3.584; H 1.154 3.492 -2.800; H 2.881 3.102 -2.492; H -2.576 -1.230 -2.227; H -2.167 -1.481 -3.962; H 2.422 2.689 -0.098; H 1.866 4.332 -0.580"}}}, "run_times": ["r²SCAN single point on a molecule, to choose its spin, in VASP (71 atoms): 87 s on 32 vCPUs (AMD EPYC).", "rev-vdW-DF2 relaxation of a crystal and its cell in VASP (284 atoms): 4,732 s on 32 vCPUs (AMD EPYC).", "single points on a crystal, up to r²SCAN+rVV10, in VASP (284 atoms): 1,596 s on 32 vCPUs (AMD EPYC).", "single points on a crystal, up to PBE0, in VASP (284 atoms): 14,962 s on 32 vCPUs (AMD EPYC).", "rev-vdW-DF2 single point on a molecule in its crystal's shape, in VASP, 2 runs (71 atoms): 200 to 205 s each on 32 vCPUs (AMD EPYC).", "a search of a molecule's shapes, with the learned potential OrbMol-v2 (71 atoms): 321 s on 8 vCPUs (AMD EPYC).", "rev-vdW-DF2 relaxation of a molecule in VASP, 2 runs (71 atoms): 1,866 to 2,274 s each on 32 vCPUs (AMD EPYC, Intel Xeon).", "single points on a molecule, up to r²SCAN+rVV10, in VASP (71 atoms): 577 s on 32 vCPUs (AMD EPYC).", "single points on a molecule, up to PBE0, in VASP (71 atoms): 1,682 s on 32 vCPUs (Intel Xeon)."]}